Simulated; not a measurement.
{"reaction": "SbMe2Et → SbMe2 + Et", "what": "Loss of Et from ethyldimethylantimony as a radical, in the gas", "ligands": {"Me": "methyl", "Et": "ethyl"}, "about": "Each species is calculated as one uncharged molecule in vacuum, in its lowest form found, whatever its form in a real solid, liquid or vapour. Molecules are chosen to fill series, and some have never been made.", "series": ["Loss of Et from MMe2Et as a radical, in the gas", "Loss of X from SbMe2X as a radical, in the gas", "Loss of Et from SbEtZ2 as a radical, in the gas"], "method": {"program": "The DFT code, in Gaussian basis sets, with all electrons and scalar relativity (X2C).", "structures": "Shapes, conformers and spins were searched with the learned potential OrbMol-v2. The lowest few of each spin were then relaxed in PBE0-D3(BJ), which also gave the harmonic vibrations. That used x2c-TZVPPall on C and H, and the energies' basis on other atoms.", "energies": "Single points on those structures, each with a search for lower electronic states, in x2c-TZVPPall (quadruple zeta from K on) with added diffuse functions, and with no counterpoise correction. Open shells are unrestricted, and so is a singlet where that lowers it. Each species has the spin that is lowest in ωB97M-V, which is the main method. ωB97M(2) is a double hybrid.", "CCSD(T)": "On restricted Hartree–Fock orbitals, in x2c-TZVPPall, plus MP2's change on going to x2c-QZVPPall with added diffuse functions. Hf to Hg instead have cc-pwCVTZ-PP and cc-pwCVQZ-PP, with core potentials. The valence is correlated, with any shells just under it, and the rest is frozen. It isn't extrapolated to a complete basis.", "thermal_terms": "An ideal gas at 1 bar, of rigid rotors with PBE0-D3(BJ)'s unscaled harmonic vibrations. The entropy of modes under about 100 cm⁻¹ is damped by Grimme's formula. Only one conformer counts, so entropies and free energies of floppy molecules are rough. All the methods share these terms, and the spin–orbit shift.", "charges_and_bond_orders": "Intrinsic charges and spin populations come from the DFT code's own form of intrinsic atomic orbitals, and bond orders are Wiberg–Mayer indices in similar orbitals.", "spin_orbit_coupling": "Its shift is that of self-consistent two-component PBE0, in a triple-zeta basis with spin–orbit core potentials on heavy atoms. A light degenerate radical has its first-order lowering instead, and a free F, Cl or Br atom has its hydride's shift plus that lowering (an atom's from the DFT code's built-in PBE atom)."}, "check_against_measurements": "On 36 measured main-group bond enthalpies (nearly all to H, halogens or alkyls, and none of them to Ga or In), ωB97M-V is off by a mean of 10 kJ/mol (3.1%), and passes the marks that were set beforehand. Its changes between like molecules are 18% off, and 40 of the 40 clear ones have the right sign. The other methods' mean errors are PBE0-D3(BJ) 4.7% on 39, r²SCAN-D4 5.4% on 39, ωB97M(2) 3.3%, CCSD(T) 3.3% on 38. Cases that the two ωB97M functionals were probably fitted to don't count for those.", "check_of_the_search": "Of 139 random reactions that were searched again, with 2.5 times the effort and other random starts, 0 of 263 species and 2 of 32 saddles came out over 4 kJ/mol lower. The largest fall in a barrier was 41 kJ/mol (13%). The reaction enthalpies moved by a mean of 0.1 kJ/mol (0.04%). That leaves out 1 whose repeat hadn't ended.", "products_less_reactants": {"enthalpy_at_298_K_kJ_per_mol": {"ωB97M-V": 232.4, "PBE0-D3(BJ)": 226.3, "r²SCAN-D4": 209.9, "ωB97M(2)": 241.2, "CCSD(T)": 236.8}, "agreement": "The 5 values agree on its sign. They span 31 kJ/mol, or 13% of ωB97M-V's.", "its_parts_kJ_per_mol": {"ωB97M-V electronic energy": 246.7, "spin–orbit shift": -0.8, "PBE0-D3(BJ) zero-point energy": -17.1, "heating to 298 K": 3.6}, "PBE0-D3(BJ)_entropy_at_298_K_J_per_mol_K": 179, "ωB97M-V_Gibbs_energy_at_1_bar_kJ_per_mol": {"298 K": 179, "500 K": 142, "700 K": 105}, "D3(BJ)_dispersion's_part_of_PBE0's_value_kJ_per_mol": 12.2}, "the_broken_bond_in_PBE0-D3(BJ)": {"ligand": "Et", "distances_Å": {"Sb–C": 2.167}, "bond_order": 0.93, "relaxed_force_constant_N_per_m": 200, "ligand's_intrinsic_charge_e": -0.23, "ligand's_Bader_charge_e": -0.34, "electronic_energy_to_part_the_unrelaxed_fragments_kJ_per_mol": 271, "their_relaxation_afterwards_kJ_per_mol": {"the rest": -1, "the ligand": -30}}, "ceilings_on_the_rate": {"method": "A rough ceiling, as no path was searched: the equilibrium constant, times the rate at which the two products would rejoin if every collision of hard spheres 5 Å across did so, and at most kT/h. A barrier to rejoining, a change of spin or the need to line up makes the real rate lower, perhaps by powers of ten. It's the forward rate alone, in the high-pressure limit, so a small molecule at a reactor's pressure can be far slower, and a surface far faster. The rates aren't checked against measurements, and an error of 10 kJ/mol changes one 8-fold at 300 °C. The methods share their entropies, whose error can be tenfold too, and isn't in the spread.", "200 °C": {"log10_of_the_rate_per_s": {"ωB97M-V": -6.3, "PBE0-D3(BJ)": -5.6, "r²SCAN-D4": -3.8, "ωB97M(2)": -7.3, "CCSD(T)": -6.8}, "spread_across_methods_in_powers_of_ten": 3.5, "in_ωB97M-V": {"set_by": "the products' parting", "ΔH_kJ_per_mol": 232, "log10_of_the_prefactor_of_exp(−ΔH/RT)_per_s": 19.3}}, "300 °C": {"log10_of_the_rate_per_s": {"ωB97M-V": -1.9, "PBE0-D3(BJ)": -1.3, "r²SCAN-D4": 0.2, "ωB97M(2)": -2.7, "CCSD(T)": -2.3}, "spread_across_methods_in_powers_of_ten": 2.9, "in_ωB97M-V": {"set_by": "the products' parting", "ΔH_kJ_per_mol": 231, "log10_of_the_prefactor_of_exp(−ΔH/RT)_per_s": 19.2}}, "400 °C": {"log10_of_the_rate_per_s": {"ωB97M-V": 1.3, "PBE0-D3(BJ)": 1.7, "r²SCAN-D4": 3.0, "ωB97M(2)": 0.6, "CCSD(T)": 0.9}, "spread_across_methods_in_powers_of_ten": 2.4, "in_ωB97M-V": {"set_by": "the products' parting", "ΔH_kJ_per_mol": 230, "log10_of_the_prefactor_of_exp(−ΔH/RT)_per_s": 19.1}}}, "species": [{"species": "SbMe2Et", "name": "ethyldimethylantimony", "formula": "C4H11Sb", "spin": "singlet", "starts_relaxed": {"by the learned potential": 24, "by DFT, until clearly higher": 2}, "in_PBE0-D3(BJ)": {"bonds_to_the_centre": [{"ligand": "Me", "count": 2, "distances_Å": {"Sb–C": 2.157}, "bond_order": 0.95, "relaxed_force_constant_N_per_m": 209, "ligand's_intrinsic_charge_e": -0.25}, {"ligand": "Et", "count": 1, "distances_Å": {"Sb–C": 2.167}, "bond_order": 0.93, "relaxed_force_constant_N_per_m": 200, "ligand's_intrinsic_charge_e": -0.23}], "angles_degrees": {"C–Sb–C": [94, 95]}, "centre's_charge_e": {"intrinsic": 0.72, "Bader": 1.06}, "dipole_moment_D": 0.76, "highest_filled_level_eV": -6.34, "orbital_gap_eV": 6.16, "zero_point_energy_kJ_per_mol": 360.6, "entropy_at_298_K_J_per_mol_K": 398, "strongest_harmonic_infrared_bands_[cm⁻¹,km/mol]": [[526, 36], [3035, 43], [3055, 46], [3120, 32], [3156, 28]], "atoms_Å": "Sb 0.000 0.000 0.000; C 0.766 -0.561 -1.937; H 0.315 -1.502 -2.253; H 1.848 -0.680 -1.879; H 0.541 0.215 -2.668; C 0.403 -1.917 0.902; H -0.093 -1.980 1.870; H 0.037 -2.714 0.254; H 1.476 -2.035 1.051; C -2.667 0.513 -1.478; C -2.056 -0.471 -0.495; H -2.660 1.532 -1.084; H -3.705 0.259 -1.709; H -2.120 0.526 -2.424; H -2.617 -0.488 0.443; H -2.059 -1.488 -0.895"}}, {"species": "SbMe2", "name": "dimethylantimony", "formula": "C2H6Sb", "spin": "doublet", "⟨S²⟩_in_ωB97M-V": 0.754, "starts_relaxed": {"by the learned potential": 16, "by DFT, until clearly higher": 1}, "in_PBE0-D3(BJ)": {"bonds_to_the_centre": [{"ligand": "Me", "count": 2, "distances_Å": {"Sb–C": 2.16}, "bond_order": 0.97, "relaxed_force_constant_N_per_m": 205, "ligand's_intrinsic_charge_e": -0.23}], "angles_degrees": {"C–Sb–C": [93]}, "centre's_charge_e": {"intrinsic": 0.46, "Bader": 0.7}, "centre's_intrinsic_spin_population": 1.01, "dipole_moment_D": 0.82, "highest_filled_level_eV": -5.53, "orbital_gap_eV": 3.17, "zero_point_energy_kJ_per_mol": 187.7, "entropy_at_298_K_J_per_mol_K": 322, "strongest_harmonic_infrared_bands_[cm⁻¹,km/mol]": [[522, 40], [838, 24], [1455, 16], [3054, 23], [3163, 12]], "atoms_Å": "Sb 0.000 0.000 0.000; C 1.793 -0.312 -1.163; H 2.605 0.291 -0.754; H 2.077 -1.364 -1.120; H 1.621 -0.027 -2.200; C 0.912 -0.697 1.830; H 0.193 -0.646 2.646; H 1.244 -1.728 1.705; H 1.774 -0.073 2.070"}}, {"species": "Et", "name": "ethyl radical", "formula": "C2H5", "smiles": "[CH2]C", "spin": "doublet", "⟨S²⟩_in_ωB97M-V": 0.753}], "run_times": ["search over shapes, conformers and spins, with the learned potential OrbMol-v2, 3 runs (7 to 16 atoms): 14 to 56 s each on 4 vCPUs (AMD EPYC, Intel Xeon).", "PBE0-D3(BJ) relaxations and vibrations, in the DFT code (16 atoms): 162 s on 8 vCPUs (AMD EPYC).", "single points in four functionals, with PBE0's charges and bond orders, in the DFT code (16 atoms): 81 s on 8 vCPUs (AMD EPYC).", "PBE0-D3(BJ) relaxations and vibrations, in the DFT code, 2 runs (7 to 9 atoms): 20 to 82 s each on 4 vCPUs (AMD EPYC).", "single points in four functionals, with PBE0's charges and bond orders, in the DFT code, 2 runs (7 to 9 atoms): 19 to 71 s each on 4 vCPUs (AMD EPYC).", "PBE0 single points without and with spin–orbit coupling, in the DFT code, 3 runs (7 to 16 atoms): 6 to 20 s each on 4 vCPUs (AMD EPYC).", "CCSD(T) in a triple-zeta basis, and MP2 in a quadruple-zeta one, in the DFT code (16 atoms): 114 s on 16 vCPUs (AMD EPYC).", "CCSD(T) in a triple-zeta basis, and MP2 in a quadruple-zeta one, in the DFT code (9 atoms): 71 s on 8 vCPUs (Intel Xeon).", "CCSD(T) in a triple-zeta basis, and MP2 in a quadruple-zeta one, in the DFT code (7 atoms): 9 s on 4 vCPUs (AMD EPYC).", "PBE0-D3(BJ) single points of the two unrelaxed fragments, in the DFT code (9 atoms): 8 s on 4 vCPUs (AMD EPYC)."]}